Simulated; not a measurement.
{"formula": "CaO2", "space_group": "Immm", "property": "band gap under pressure", "method": {"name": "r²SCAN, from cells of slightly less and more volume with the shape and atoms relaxed, at 0 K", "program": "dft", "known_error": "In our tests of r²SCAN on nine mostly stiff crystals without moments, the gap's dE/d ln V was on average 1.0 eV from the measured one and its dE/dP 7 meV per GPa, though a soft crystal's error per GPa can be many times that."}, "notes": ["The remaining notes are on the crystal's structure and ground state.", "The gap in r²SCAN is typically 20 to 30% too narrow, by our tests."], "values": {"gap_slope_with_pressure_meV_per_GPa": 11.3, "gap_slope_with_log_volume_eV": -1.13, "least_direct_gap_slope_with_log_volume_eV": -1.3, "hydrostatic_bulk_modulus_GPa": 101}, "structure": {"cell": {"a": 3.995, "b": 4.177, "c": 4.564}, "sites": [["Ca", "2a", 0, 0, 0], ["O", "4h", 0, 0.1785, 0.5]], "relaxed_in": "r²SCAN", "starting_structure": "a calculated one from the Alexandria database"}, "ground_state": {"method": "r²SCAN", "program": "dft", "energy_above_hull_meV_per_atom": 21, "band_gap_eV": 2.57, "magnetic_order": "none"}, "notes_on_the_results": {"notes": ["With 2% less and more volume (steps of 0.02 in ln V), and the shape and atoms relaxed, the pressure changes by +2.10 and −1.92 GPa, which is a bulk modulus of 101 GPa. Each 1% of volume changes a by 0.27%, b by 0.45% and c by 0.28%.", "The r²SCAN gap changes by +23 meV when squeezed and by −23 meV when stretched, so dE/d ln V is −1.13 eV and dE/dP is 11.3 meV per GPa.", "The least direct gap changes by +26 meV when squeezed and by −26 meV when stretched, so its dE/d ln V is −1.30 eV and its dE/dP is 12.9 meV per GPa.", "The remaining notes are on the crystal's structure and ground state.", "The crystal lies 21 meV per atom above another structure of this formula, one from OQMD in space group C2/c."]}, "run_times": {"this_property": ["r²SCAN relaxation in a fixed cell, 6 runs (3 atoms, 10×10×10 k-mesh): from 7 s (1 step) to 10 s (3 steps) on 4 vCPUs (AMD EPYC), summing to 48 s.", "r²SCAN single point with band energies, 3 runs (3 atoms, bands at 110 k-points): from 4 s to 5 s (both of those: 6×6×6 k-mesh) on 4 vCPUs (AMD EPYC), summing to 14 s.", "Together these used 4.1 vCPU-minutes."]}}